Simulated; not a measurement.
{"formula": "CdIn2S4", "space_group": "Fd-3m", "property": "the band gap in LAK, TASK, mTASK or HLE17, semilocal stand-ins for a hybrid", "method": {"name": "a meta-GGA made for gaps, starting from the crystal as relaxed in r²SCAN", "program": "VASP 6.6.1", "settings": {"functional": "HLE17"}, "run_in": "HLE17", "in_general": "Each meta-GGA is self-consistent on the ground state's structure and magnetic order, without spin–orbit coupling. In our tests against measured gaps, mean errors for s–p semiconductors and wide-gap insulators were: TASK +0.1 and −0.5 eV, mTASK +0.4 and +0.5, LAK −0.2 and −2.4, HLE17 −0.3 and −1.7, and r²SCAN −0.6 and −2.5. All were low for oxides with empty d shells, and TASK averaged −0.7 in oxides and fluorides. VASP gives the levels, and our own scripts find the band edges. Any check in GPAW calls Libxc through a wrapper of our own for LAK and HLE17, and makes some of its PAW files afresh.", "caveats": ["HLE17's authors scaled its exchange and correlation empirically, partly to match semiconductors' measured band gaps, and this crystal may have been among those used.", "It is calculated as a normal spinel, with all the Cd on the tetrahedral sites. Real samples can be partly inverted."]}, "values": {"band_gap_in_HLE17_in_eV": 1.8, "excess_of_the_least_direct_gap_over_the_band_gap_in_HLE17_in_eV": 0.07}, "structure": {"origin_choice": 2, "cell": {"a": 10.918}, "sites": [["Cd", "8a", 0.125, 0.125, 0.125], ["In", "16d", 0.5, 0.5, 0.5], ["S", "32e", 0.2595, 0.2595, 0.2595]], "relaxed_in": "r²SCAN", "starting_structure": "a measured one from the Crystallography Open Database"}, "notes_on_the_results": {"notes": ["Band gap in HLE17, by VASP, on the structure that r²SCAN gave: 1.80 eV, indirect, from a point near k = (0.59, 0.59, 0) to Γ. The least direct gap is 1.88 eV, at Γ. Here k is in the reciprocal axes of the conventional cell.", "Band gap in r²SCAN itself, by our DFT code in the ground state: 1.77 eV, indirect, from a point near k = (0.6, 0.6, 0) to Γ."]}, "run_times": {"this_calculation": ["VASP, HLE17 ground state and band-edge search (14 atoms, 3×3×3 k-mesh): 8.9 min on 16 vCPUs (AMD EPYC)."]}}